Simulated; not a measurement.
{"formula": "YNi", "space_group": "Pnma", "property": "Bader charges", "method": {"name": "r²SCAN, with Bader's analysis of the density", "program": "our DFT code", "known_error": "In our tests on over 100 crystals, our DFT code's and VASP's mean charges of an element differed by 0.01 e in the median, and by about 0.3 e at most, in perchlorates, where our DFT code's match a calculation with all the electrons."}, "notes": ["A Bader charge is not an oxidation state: in a salt it's usually smaller, and in an alloy it also counts how the atoms share the space.", "Our own script averages the atoms' charges, and gives any maximum of the density on a bond between two like atoms of a non-metal or metalloid to those atoms.", "Electrons between the atoms, as in an electride, count as an atom's unless the density has a maximum there."], "values": {"mean_charges_e": {"Y": 1.49, "Ni": -1.49}, "mean_basin_volumes_Å3": {"Y": 16.9, "Ni": 23.2}}, "structure": {"cell": {"a": 7.187, "b": 4.074, "c": 5.488}, "sites": [["Y", "4c", 0.1803, 0.25, 0.1321], ["Ni", "4c", 0.0348, 0.25, 0.6183]], "relaxed_in": "r²SCAN", "starting_structure": "a measured one from the Crystallography Open Database"}, "ground_state": {"method": "r²SCAN", "program": "our DFT code", "energy_above_hull_meV_per_atom": 0, "magnetic_order": "none"}, "run_times": {"this_property": ["Our DFT code, r²SCAN single point with Bader charges (8 atoms, 540 k-points): 14 s on 4 vCPUs (AMD EPYC)."]}}